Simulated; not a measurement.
{"material": "a partly or wholly ordered cell of Ti₃₀Mg₂₈Zr₂₃N₁₉", "nominal_atomic_percent": {"Mg": 28.0, "N": 19.0, "Ti": 30.0, "Zr": 23.0}, "how_its_cells_were_made": "The learned potential PET-MAD-S 1.6 cooled 6 melts of about 100 atoms (starting temperature 2900 to 3400 K) at 64 to 580 K/ps, with its pressure corrected to DFT's, to 45% of their starting temperature, and then to 300 K in a few ps. VASP, in r²SCAN at one k-point, without spin, then relaxed each glass's atoms and volume at 0 K. Springs keep nitrogen atoms from pairing while a cell is hot, so a real melt might lose that nitrogen as gas. So fast a quench leaves more disorder than a real glass has, and the composition may really crystallise or unmix.", "caution": "Some of these results are doubtful; see the notes after them.", "cell": "Number 5 of 6.", "atoms_in_the_cell": {"Mg": 27, "N": 18, "Ti": 29, "Zr": 22}, "structure": {"method": "A learned potential's quench, relaxed in r²SCAN by VASP.", "cubic_cell_side_angstrom": 11.884, "positions_angstrom": {"Mg": [[2.89, 2.34, 2.87], [0.81, 0.99, 5.0], [2.45, 11.32, 2.78], [3.62, 9.25, 5.18], [3.82, 6.07, 2.78], [7.83, 9.01, 2.06], [10.83, 6.91, 9.18], [1.23, 10.53, 7.09], [11.72, 7.27, 4.76], [8.79, 0.77, 9.76], [11.8, 10.13, 4.66], [10.78, 8.88, 2.21], [0.01, 1.46, 9.68], [5.05, 2.26, 7.77], [9.9, 6.07, 2.1], [3.2, 7.65, 0.53], [9.64, 10.74, 0.05], [8.83, 7.77, 4.46], [5.07, 6.94, 7.03], [0.94, 10.08, 0.38], [10.73, 4.3, 4.66], [9.45, 5.67, 6.99], [11.3, 9.94, 9.62], [0.96, 5.43, 2.81], [9.16, 7.66, 11.53], [6.11, 8.39, 11.23], [1.26, 1.31, 0.36]], "N": [[8.65, 2.58, 10.77], [3.3, 4.63, 10.1], [6.46, 8.1, 8.45], [4.85, 0.09, 7.78], [5.78, 5.48, 3.36], [6.63, 10.75, 2.28], [5.85, 6.35, 10.93], [8.74, 10.11, 7.12], [7.03, 1.78, 2.49], [8.26, 4.31, 8.24], [10.07, 1.51, 2.43], [3.4, 2.81, 6.31], [11.23, 4.78, 8.23], [5.96, 10.25, 10.29], [8.68, 0.79, 5.99], [10.26, 1.96, 8.36], [7.06, 4.09, 0.86], [5.83, 0.17, 4.88]], "Ti": [[6.62, 11.02, 0.23], [10.03, 1.89, 0.34], [8.66, 4.45, 11.67], [6.72, 4.59, 7.04], [9.91, 3.7, 9.37], [9.0, 10.73, 5.02], [5.52, 0.5, 2.67], [7.17, 1.97, 0.32], [6.46, 10.29, 4.32], [2.65, 6.5, 5.41], [8.7, 2.52, 7.12], [0.53, 5.58, 6.88], [10.0, 1.45, 4.51], [2.9, 2.63, 10.01], [11.81, 2.58, 2.54], [7.22, 3.07, 9.46], [11.5, 2.98, 7.15], [5.86, 7.32, 4.23], [1.79, 8.37, 2.8], [11.25, 11.8, 2.41], [1.96, 7.66, 7.64], [5.76, 0.28, 9.67], [1.8, 3.75, 5.25], [8.37, 0.21, 2.41], [10.25, 8.85, 6.95], [11.58, 4.09, 0.27], [2.1, 8.82, 9.65], [1.99, 2.03, 7.52], [7.38, 8.62, 6.7]], "Zr": [[5.59, 3.51, 2.31], [4.92, 9.65, 8.33], [4.85, 9.36, 2.21], [6.55, 6.21, 1.3], [4.0, 6.64, 9.91], [8.74, 3.25, 2.39], [4.37, 1.36, 0.09], [4.69, 4.15, 5.05], [1.07, 4.86, 9.68], [10.26, 0.01, 7.33], [2.89, 11.83, 9.0], [7.07, 1.93, 4.72], [2.64, 4.41, 0.44], [3.38, 4.58, 7.77], [3.99, 0.65, 5.68], [5.37, 4.22, 11.05], [7.36, 6.29, 9.35], [7.94, 9.78, 9.24], [6.94, 11.66, 6.95], [3.9, 10.33, 11.3], [0.45, 7.02, 0.07], [7.64, 4.97, 4.46]]}}, "density": {"method": "The volume that VASP's r²SCAN gave after the learned potential's quench.", "known_error": "Against 31 measured amorphous metals it was 3% high on average, and its root-mean-square error in a change was 9%.", "g_per_cm3": 4.26}, "resistivity": {"method": "Calculated by the Kubo–Greenwood formula, in r²SCAN without spin, by our plane-wave PAW DFT code, at 500 eV on a shifted 3×3×3 mesh. The formula's delta function is broadened to a half-width of 0.1 eV at 1/e of its height. The conductivity is averaged over the axes. The structure is VASP's relaxed one, with no thermal motion, so the temperature enters only by the Fermi function. Spin–orbit coupling, localisation beyond the cell, and a real sample's impurities, voids and surfaces are left out.", "known_error": "It narrowly missed our bar on 93 measured amorphous metals with under 40% of Mn, Fe and Co. It was about 10% low on average, and the root-mean-square error of the logarithm was 26% (32% among films), against 53% for one constant. By a split made afterwards, the 71 that are based on transition metals give 21% against 28%, with 83% of clearly different pairs in the right order, where our bar is 85%. All ten that measure over 300 µΩ cm came out at 0.4 to 0.7 of that. Only one of the 93 held nitrogen, and none was a boride or phosphide of an early transition metal.", "at_300_k_microohm_cm": 233.0, "at_other_broadenings_microohm_cm": {"0.05 eV": 240.0, "0.2 eV": 228.0, "0.4 eV": 215.0}, "notes_on_the_results": {"cautions": ["The ten checked alloys that were calculated at over 200 µΩ cm came out at 0.5 to 1.4 of their measured values, and mostly too low."]}}, "density_of_states": {"method": "Our sums over the same levels, in r²SCAN without spin, by our plane-wave PAW DFT code, each broadened by exp(−x²/s²) with s = 0.15 eV, and counting both spins.", "known_error": "It wasn't checked against measurements. A measured Sommerfeld coefficient is larger than the bare one, by the electrons' coupling to vibrations and spins.", "at_the_fermi_level_per_ev_and_atom": 0.73}, "notes_on_the_results": {"caution": ["This cell is ordered, wholly or in part, by the strength of its Bragg reflections. So its values needn't be a glass's, and the glass's means leave it out."]}, "run_times": ["r²SCAN ground state and Kubo–Greenwood sums in our DFT code (96 atoms): 212 s on 16 vCPUs (AMD EPYC)."]}